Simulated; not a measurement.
{"formula": "Ta2AlC", "space_group": "P6_3/mmc", "property": "relaxed structure and ground state", "method": {"name": "BEEF-vdW", "program": "VASP 6.6.1", "in_general": "The crystal is relaxed with density functional theory in VASP, a plane-wave PAW code, using BEEF-vdW, a nonlocal van der Waals functional that was trained on molecules, solids and surfaces, with spin. DFT starts from a learned potential's guess (PET-MAD or PET-OMat) where that lies near the starting structure, and from the starting structure too where the guess goes far. A few collinear magnetic orders are tried wherever a moment survives, and the relaxation keeps the starting symmetry unless such an order lowers it. All this is at 0 K, for perfectly ordered crystals, without zero-point energy, spin–orbit coupling or a Hubbard U. VASP gives the energies, forces and stresses, and our own optimiser moves the atoms and the cell, with the stress corrected for the finite cutoff."}, "values": {"volume_Å3_per_atom": 14.44, "density_g_per_cm3": 11.53, "formation_energy_eV_per_atom": -0.519, "band_gap_eV": 0.0, "magnetic_order": "none"}, "structure": {"cell": {"a": 3.091, "c": 13.958}, "sites": [["Ta", "4f", "1/3", "2/3", 0.5902], ["Al", "2c", "1/3", "2/3", 0.25], ["C", "2a", 0, 0, 0]], "relaxed_in": "BEEF-vdW", "starting_structure": "a calculated one from the Materials Project", "before_relaxation": {"space_group": "P6_3/mmc", "cell": {"a": 3.08, "c": 13.933}, "sites": [["Ta", "4f", "1/3", "2/3", 0.5899], ["Al", "2c", "1/3", "2/3", 0.25], ["C", "2a", 0, 0, 0]]}}, "notes_on_the_results": {"notes": ["Relaxed Ta₂AlC: space group P6_3/mmc, 8 atoms in the primitive cell, 14.44 Å³ per atom, 11.53 g/cm³", "Neighbours: Ta has 3 C at 2.18 Å, 3 Al at 2.86 Å and 9 Ta at 3.09 Å. Al has 6 Ta at 2.86 Å and 6 Al at 3.09 Å [anticuboctahedron]. C has 6 Ta at 2.18 Å [CTa₆ octahedron].", "Formation energy: −0.519 eV per atom, from bcc Ta (space group Im-3m), fcc Al (space group Fm-3m) and graphite (space group P6_3/mmc).", "Magnetism: no moments. No lower state came from starting with parallel spins.", "Band gap (BEEF-vdW): none, so it is a metal. The density of states at the Fermi level, averaged over about 0.1 eV, is 0.35 per eV per atom."]}, "run_times": {"this_calculation": ["VASP, BEEF-vdW single point, 4 runs (8 atoms): from 32 s (300 k-points, light settings) to 57 s (300 k-points, spin-polarised, light settings) on 16 vCPUs, summing to 2.9 min.", "The learned potential PET-OMat, finite-difference Hessian to precondition DFT's relaxation, 2 runs (8 atoms): 7 to 12 s each on 4 vCPUs.", "VASP, BEEF-vdW relaxation, 2 runs (8 atoms, 4 steps): 2.3 min (507 k-points) and 2.6 min (300 k-points) on 16 vCPUs.", "VASP, BEEF-vdW single point with band energies (8 atoms, 507 k-points, bands at 114 k-points): 88 s on 16 vCPUs (AMD EPYC).", "Together these used 2.5 vCPU-hours."]}}